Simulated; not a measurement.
{"material": "amorphous Sb₃₅Ge₇S₅₀Se₈", "nominal_atomic_percent": {"Ge": 7.0, "S": 50.0, "Sb": 35.0, "Se": 8.0}, "how_its_cells_were_made": "A learned potential (a NEP) cooled 6 melts of about 100 atoms (starting temperature 1200 K) at 0.7 K/ps, under 0.3 GPa, and another, PET-MAD, annealed them. VASP, in r²SCAN+rVV10 without spin, then relaxed each glass's atoms and volume at 0 K. The melts were cooled under a load, which was chosen to bring six trial glasses near their measured densities. So fast a quench leaves more disorder than a real glass has, and the composition may really crystallise or unmix.", "cell": "Number 4 of 6. One cell's values scatter about the glass's.", "atoms_in_the_cell": {"Ge": 7, "S": 51, "Sb": 36, "Se": 8}, "structure": {"method": "A learned potential's quench, last relaxed in r²SCAN+rVV10 by our DFT code.", "cubic_cell_side_angstrom": 14.335, "positions_angstrom": {"Ge": [[4.19, 4.94, 5.44], [3.61, 4.95, 1.74], [5.79, 11.43, 4.6], [9.37, 6.62, 4.32], [10.58, 10.56, 4.13], [9.64, 2.77, 10.04], [3.87, 2.24, 13.82]], "S": [[6.35, 12.87, 8.96], [11.11, 3.16, 11.69], [10.52, 8.42, 9.58], [9.04, 10.52, 2.27], [14.02, 12.75, 3.39], [12.81, 1.7, 4.05], [7.93, 5.72, 5.74], [8.38, 5.56, 13.06], [8.78, 11.65, 10.68], [12.41, 11.48, 10.0], [9.88, 13.8, 3.12], [0.32, 13.73, 9.26], [0.55, 7.05, 3.87], [1.64, 5.09, 9.45], [5.55, 3.81, 6.76], [4.85, 7.06, 5.76], [1.4, 12.83, 13.92], [1.48, 9.91, 2.14], [3.61, 7.17, 1.72], [4.33, 10.64, 6.13], [2.31, 8.53, 10.58], [5.48, 9.78, 3.09], [5.12, 6.35, 10.0], [7.77, 11.37, 5.62], [3.79, 10.01, 14.01], [2.06, 4.58, 5.89], [8.47, 0.98, 10.66], [7.9, 2.31, 3.79], [2.04, 0.84, 4.33], [0.26, 9.6, 13.16], [9.01, 13.09, 13.97], [3.39, 14.29, 7.33], [5.65, 1.2, 13.04], [3.47, 14.1, 10.8], [3.2, 1.33, 1.39], [7.47, 8.6, 8.36], [1.41, 4.49, 1.75], [13.89, 8.82, 8.31], [7.14, 9.6, 14.24], [8.36, 4.44, 9.35], [9.95, 8.54, 5.5], [10.82, 9.94, 12.93], [8.76, 2.1, 0.21], [4.79, 4.13, 3.42], [5.37, 13.39, 3.73], [4.72, 4.31, 14.27], [12.3, 5.68, 9.28], [11.04, 2.09, 8.42], [7.96, 7.19, 2.7], [5.7, 9.94, 11.01], [11.12, 5.35, 4.02]], "Sb": [[7.45, 8.88, 5.9], [5.4, 8.45, 12.94], [14.29, 9.44, 4.1], [9.15, 8.51, 0.9], [6.52, 0.99, 9.09], [11.42, 13.53, 6.45], [10.88, 1.66, 2.42], [2.28, 10.55, 12.14], [13.16, 6.67, 7.13], [8.98, 9.25, 11.32], [8.71, 4.49, 0.9], [5.32, 13.09, 13.55], [1.1, 7.23, 1.48], [10.67, 3.6, 5.91], [6.06, 1.76, 5.34], [3.67, 8.85, 4.46], [10.72, 11.34, 8.2], [9.67, 5.71, 7.65], [2.1, 1.06, 9.22], [3.96, 12.51, 8.99], [7.07, 13.12, 1.6], [10.88, 5.53, 12.51], [10.67, 12.27, 12.09], [1.31, 13.14, 5.41], [13.13, 3.37, 9.01], [13.92, 0.4, 7.12], [14.21, 11.21, 0.69], [2.93, 6.25, 11.22], [1.71, 6.5, 7.45], [12.75, 8.99, 10.43], [10.82, 12.59, 1.22], [5.03, 8.58, 9.01], [0.18, 0.71, 2.61], [0.19, 3.53, 13.9], [3.27, 13.2, 1.24], [6.78, 1.69, 1.61]], "Se": [[12.19, 9.25, 2.67], [14.01, 5.61, 12.68], [7.96, 1.08, 6.96], [11.3, 4.94, 0.66], [12.57, 11.2, 6.33], [12.21, 0.52, 0.51], [13.25, 3.87, 6.43], [2.14, 2.74, 12.28]]}}, "density": {"method": "The volume that VASP's r²SCAN+rVV10 gave after the learned potential's quench.", "known_error": "It was about 4% under the measured density in 32 chalcogenide glasses and films.", "g_per_cm3": 4.04}, "thermal_conductivity": {"method": "Calculated by the harmonic theory of Allen and Feldman, in r²SCAN+rVV10 without spin, by our plane-wave PAW DFT code. That relaxed the cell's atoms again at its volume, to 0.003 eV/Å, and found its force constants by perturbation theory, at 300 eV and Γ. They were interpolated to 4×4×4 wavevectors, with the long-ranged forces of the Born charges. A mode's diffusivity sums its couplings to the others by the heat flux, and we gave that sum's delta function a Gaussian's standard deviation of 0.46 meV, which is four spacings of the lower half of the modes. The modes have Bose–Einstein statistics, and the structure is frozen at every temperature. Anharmonicity, the long free paths of sound waves, any electrons' heat and a film's interfaces are left out.", "known_error": "It usually reads low, and it failed its check on changes. For about 35 chalcogenide glasses and films at room temperature, it gave a median of about 0.75 of the measured value, and 0.6 to 1.15 for eight in ten. Most bulk selenides read about 0.7, as did Ge₂Sb₂Te₅, the best-measured film, while one laboratory's films and two Te-rich glasses mostly read high. It followed the changes among bulk Ge–Ga–Se glasses, but among like tellurides it did worse than assuming none. Other temperatures are unchecked, and many such glasses soften or crystallise below 600 K.", "at_300_k_w_per_m_k": 0.167, "along_x_y_and_z_at_300_k_w_per_m_k": [0.173, 0.15, 0.179], "by_temperature_w_per_m_k": {"100 K": 0.138, "150 K": 0.153, "200 K": 0.161, "250 K": 0.165, "300 K": 0.167, "400 K": 0.17, "500 K": 0.171, "600 K": 0.172}}, "dielectric_response": {"method": "Perturbation theory in r²SCAN+rVV10 by our DFT code, on one shifted k-point, with the ions' part from the harmonic modes at Γ. One soft mode can dominate that part in a cell.", "known_error": "These weren't checked against measurements, and defect levels in a quenched cell's gap can inflate them. In 99 chalcogenide cells the electronic constant was a median 6% above that of a method in VASP, and the static one 9%.", "electronic_dielectric_constant": 7.63, "static_dielectric_constant": 17.5, "mean_born_charges_e": {"Ge": 2.86, "S": -1.94, "Sb": 2.57, "Se": -1.7}}, "run_times": ["r²SCAN+rVV10 relaxation, perturbation theory with a field and Allen–Feldman sums in our DFT code (102 atoms): 743 s on 16 vCPUs (AMD EPYC)."]}